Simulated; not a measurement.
{"film": "amorphous In–Ga–Zn oxide (In:Ga:Zn = 2:1:1)", "defect": "an oxygen vacancy", "method": "Plane-wave PAW DFT in VASP 6.6.1, with the potentials In_d, Ga_d_GW, Zn, O and H, at 450 eV, in a periodic amorphous cell of about 72 metal atoms, made self-consistent at the one k-point (¼, ¼, ¼). Each run begins with a rough one in PBEsol, which in a charged cell gives a BRMIX warning, as it starts from neutral atoms. Every run is a single point at a structure that r²SCAN relaxed in our DFT code, in a cell that a learned potential had quenched. A defect's structure is a minimum from a search about one site. It needn't be the lowest there, nor its charge the stable one. The cell has one defect for about 100 O, and a uniform background cancels any charge. Its O are matched to the perfect film's by the least movement, which also names any vacant site, and a distance from the defect is from the nearest of that site and its H. The O K edge is the absorption of X-rays by one O's 1s electron, in the dipole approximation, as the mean of three polarisations. The cell is made self-consistent, without spin, with a whole 1s electron or half of one taken from that O and from the cell, in the meta-GGA r²SCAN or LAK. With that density held, the empty levels are found at four special k-points. A line's energy is its level, plus the cost in total energy of the whole hole in the same functional, plus one constant for each method, which puts crystalline ZnO's highest peak at 537.6 eV, the median of seven published spectra, which span 1.1 eV. Lines are Gaussians, 1 eV wide at half height, and there are no vibrations or excitations of a second electron. Everything is for 528 to 548 eV. The edge is where the cross-section first reaches 0.25 Mb, the mean energy is weighted by it, and a peak is a maximum that stands out by 3% of the highest. An initial-state shift is the depth of r²SCAN's 1s level with no hole, less the mean in the perfect cell. For that, the levels of the half of the atoms that lie furthest from the defect are aligned with the perfect cell's. The O is the hydroxyl's, or at a vacancy the one within 4 Å whose level the vacancy changes most, up or down. It's compared with the O at the same site of the perfect film. A film's spectrum would be the mean over all its O. The initial-state shifts aren't corrected for the charged defect's periodic images or background. In, Ga and Zn count as bonded to O within 2.65, 2.35 and 2.5 Å, and to H within 2.45, 2.2 and 2.25, and H to O within 1.3.", "film's_making": "The film is modelled by 8 cubic, periodic and stoichiometric cells of 171 atoms, with no surface and no hydrogen of their own. A learned potential cooled each from a melt, at 10 K/ps from 1,900 to 700 K, at no pressure. r²SCAN relaxed the cells to zero pressure, though a cube keeps a shear stress of about 1 GPa, and aged them: it put a vacancy (neutral, and +2) or a proton at each O, or a hydride beside each metal atom, relaxed, undid that and relaxed again, and kept any form that was over 0.04 eV lower with no O–O or metal–metal bond. A wider search can still find lower ones. A sputtered or ALD film isn't made so, and its structure may differ.", "known_errors": "At three sites in r²SCAN with a whole hole, a 3×3×3 mesh in place of the four k-points changed the cross-section by 1% on average, and moved the edge and peaks by at most 0.1 eV, though a faint peak can come or go. No larger cell was tried, and no second code has repeated a spectrum.", "lab_check": "Six measured peaks of crystalline β-Ga₂O₃, In₂O₃ and Mg(OH)₂ were compared with our nearest ones. On the scale that we had fixed beforehand, from the highest peaks of ZnO and MgO, r²SCAN's with a whole hole were 1.0 eV off on average, or 30% of the peaks' spacing, which misses our bar of 15%. That matched different peaks of MgO, so after seeing the spectra we set the scale here on ZnO alone. On it the miss is 0.5 eV (15%) with a whole hole in either functional, which is no fresh test. Half a hole does as well on the oxides, but gives no separate first peak in the hydroxide. The heights weren't checked, and we found no measured spectrum of a film like these or of a defect.", "series": "O K edges: oxygen vacancies in amorphous In–Ga–Zn oxide (In:Ga:Zn = 2:1:1)", "cell": {"name": "cell 6, site 131", "atoms_with_no_defect": "In36 Ga18 Zn18 O99", "side_Å": 13.0, "film's_density_g/cm³": 6.1}, "charge": "+2", "metals_about_the_vacant_site_in_the_perfect_film": "In3Ga", "atoms_within_4_Å_of_the_defect_or_described_below,_by_their_numbers_in_this_cell,_xyz_in_Å": "the vacant site: 0.00 0.00 0.00; In 16: 1.96 0.42 0.80; O 77: 0.78 -0.93 1.87; O 117: 0.35 2.17 0.52; In 25: -1.57 1.63 -0.01; O 94: -2.27 -0.54 -0.02; Ga 53: 0.62 0.50 -2.23; In 17: -1.33 -1.03 1.87; O 157: -1.14 1.12 -2.00; O 167: 0.06 -1.32 -2.24; O 121: 2.15 0.83 -1.27; O 150: -1.53 1.21 2.18; In 1: -2.20 -1.09 -2.19; In 31: 0.38 2.23 2.75; O 100: 3.35 -1.14 0.46; Zn 57: 0.01 -3.22 -1.62; O 127: 0.78 -3.63 0.05; O 83: -1.45 -3.08 1.59; O 145: 2.39 1.56 2.46; Zn 62: 2.58 -3.01 0.11", "O": "atom 117", "is": "the most changed O within 4 Å", "neighbours_(and_how_many_O_each_metal_has)": "In at 2.07 Å (5 O), In at 2.23 Å (6 O), In at 2.27 Å (6 O), In at 2.39 Å (5 O)", "from_the_defect_Å": 2.26, "in_the_perfect_film": "In at 2.02 Å (5 O), In at 2.06 Å (6 O), In at 2.12 Å (6 O)", "moved_from_there_Å": 0.52, "initial-state_shift_in_r²SCAN_eV": 0.49, "of_which_the_change_from_the_perfect_film_eV": 0.75, "absorption_in_the_perfect_film": {"cross-section_in_Mb_at_every_0.5_eV_from_528_eV": {"r²SCAN, whole hole": "0.00 0.00 0.00 0.00 0.02 0.08 0.19 0.44 0.75 0.90 0.81 0.69 0.66 0.63 0.60 0.51 0.38 0.31 0.35 0.43 0.52 0.57 0.66 0.82 0.90 0.80 0.65 0.61 0.54 0.43 0.40 0.41 0.43 0.45 0.44 0.39 0.37 0.35 0.33 0.33 0.33", "r²SCAN, half a hole": "0.00 0.00 0.00 0.02 0.05 0.13 0.26 0.46 0.74 0.95 0.94 0.84 0.78 0.81 0.76 0.54 0.37 0.37 0.44 0.51 0.53 0.59 0.72 0.90 1.00 0.92 0.85 0.78 0.63 0.54 0.51 0.51 0.55 0.56 0.51 0.47 0.44 0.41 0.39 0.38 0.37", "LAK, whole hole": "0.00 0.00 0.00 0.01 0.03 0.09 0.23 0.50 0.79 0.85 0.72 0.64 0.64 0.63 0.58 0.48 0.36 0.31 0.35 0.42 0.49 0.52 0.62 0.78 0.86 0.77 0.64 0.59 0.53 0.44 0.41 0.41 0.42 0.44 0.42 0.38 0.36 0.35 0.32 0.33 0.33"}, "peaks_in_eV_(and_Mb)": {"r²SCAN, whole hole": "532.5 (0.90), 539.9 (0.90), 544.6 (0.45)", "r²SCAN, half a hole": "532.7 (0.97), 534.6 (0.81), 540.0 (1.00), 544.3 (0.56)", "LAK, whole hole": "532.3 (0.86), 540.0 (0.86), 544.5 (0.44)"}, "edge_eV": {"r²SCAN, whole hole": 531.16, "r²SCAN, half a hole": 530.97, "LAK, whole hole": 531.06}, "mean_energy_eV": {"r²SCAN, whole hole": 538.69, "r²SCAN, half a hole": 538.77, "LAK, whole hole": 538.66}}, "absorption_with_the_defect": {"cross-section_in_Mb_at_every_0.5_eV_from_528_eV": {"r²SCAN, whole hole": "0.00 0.00 0.00 0.00 0.02 0.07 0.15 0.40 0.84 1.17 1.21 1.00 0.77 0.59 0.50 0.45 0.41 0.34 0.33 0.41 0.50 0.58 0.60 0.59 0.63 0.68 0.68 0.63 0.58 0.48 0.39 0.34 0.33 0.36 0.34 0.30 0.30 0.33 0.33 0.31 0.32", "r²SCAN, half a hole": "0.00 0.00 0.00 0.01 0.04 0.11 0.24 0.50 0.82 1.20 1.36 1.20 0.96 0.80 0.70 0.59 0.46 0.38 0.43 0.51 0.62 0.66 0.65 0.69 0.75 0.78 0.78 0.78 0.69 0.55 0.46 0.43 0.44 0.43 0.39 0.37 0.38 0.37 0.34 0.34 0.38", "LAK, whole hole": "0.00 0.00 0.00 0.00 0.03 0.08 0.17 0.46 0.90 1.14 1.10 0.91 0.73 0.58 0.49 0.43 0.40 0.34 0.34 0.41 0.48 0.54 0.55 0.56 0.60 0.66 0.66 0.62 0.57 0.48 0.39 0.33 0.32 0.35 0.34 0.30 0.30 0.33 0.33 0.32 0.33"}, "peaks_in_eV_(and_Mb)": {"r²SCAN, whole hole": "532.8 (1.23), 540.7 (0.69)", "r²SCAN, half a hole": "532.9 (1.36), 541.3 (0.79)", "LAK, whole hole": "532.6 (1.16), 540.8 (0.67)"}, "edge_eV": {"r²SCAN, whole hole": 531.26, "r²SCAN, half a hole": 531.02, "LAK, whole hole": 531.19}, "mean_energy_eV": {"r²SCAN, whole hole": 538.17, "r²SCAN, half a hole": 538.17, "LAK, whole hole": 538.17}}, "change_from_the_perfect_film_eV": {"edge": {"r²SCAN, whole hole": 0.1, "r²SCAN, half a hole": 0.05, "LAK, whole hole": 0.13}, "mean energy": {"r²SCAN, whole hole": -0.51, "r²SCAN, half a hole": -0.6, "LAK, whole hole": -0.49}}, "run_times": ["r²SCAN ground state, with core levels and field gradients, in VASP, 2 runs (170 to 171 atoms): 664 to 719 s each on 16 vCPUs (AMD EPYC).", "r²SCAN single point with a core hole, and its absorption at that density, in VASP, 2 runs (170 to 171 atoms): 1,842 to 3,305 s each on 16 vCPUs (AMD EPYC).", "r²SCAN single point with half a core hole, and its absorption at that density, in VASP, 2 runs (170 to 171 atoms): 2,302 to 3,261 s each on 16 vCPUs (AMD EPYC).", "LAK single point with a core hole, and its absorption at that density, in VASP, 2 runs (170 to 171 atoms): 1,549 to 2,165 s each on 16 vCPUs (AMD EPYC).", "LAK ground state, with core levels and field gradients, in VASP, 2 runs (170 to 171 atoms): 619 to 664 s each on 16 vCPUs (AMD EPYC)."]}